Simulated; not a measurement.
{"formula": "SnSiP3", "space_group": "Pnma", "property": "lattice thermal conductivity", "of": {"temperature_K": 300}, "method": {"name": "the phonons' Boltzmann equation with three-phonon, four-phonon and isotope scattering but none by electrons, and wave-like tunnelling between branches, on forces from r²SCAN", "program": "The DFT code, phono3py 4.13 and FourPhonon 1.3, with our own scripts for the force constants", "known_error": "Our test against measurement left out runs that failed such a check."}, "notes": ["Sn and Si are ordered here on sites with like surroundings, over which a real sample may mix them at random. The conductivity is the ordered model's. Scattering by disorder is left out, so the disordered alloy's may be several times lower, above all where it mixes unlike masses.", "In r²SCAN the crystal has no gap, or one of under 0.1 eV. Heat that electrons carry, which is most of a good metal's, is left out, and so is their scattering of phonons. In our test, InAs, InSb and black phosphorus, whose calculated gaps are under 0.1 eV, came within 13% of their measured conductivities. Cu, TiC and θ-TaN came within 15% of the lattice's part in published calculations that have that scattering, but W was 4 times as high. Al was about 2 to 3.5 times as high as published even without it. TiN, HfN, TaC and NbC, which were checked for their high values, were 4 to 9 times as high as published lattice parts.", "An element's sites are numbered in the order in which the structure lists them.", "The supercells' electrons are smeared by 0.2 eV, which weakens any anomaly that comes from the Fermi surface.", "Wavevectors q are in the reciprocal axes of the conventional cell.", "The values leave out spin–orbit coupling."], "caution": "Some of these results are doubtful; see the notes after them.", "values": {"conductivity_W_per_m_K": null}, "structure": {"cell": {"a": 6.314, "b": 10.292, "c": 6.547}, "sites": [["Sn", "4a", 0, 0, 0], ["Si", "4c", 0.0198, 0.25, 0.416], ["P", "4c", 0.3832, 0.25, 0.4029], ["P", "8d", 0.0881, 0.5707, 0.4115]], "relaxed_in": "r²SCAN", "starting_structure": "a calculated one from the Alexandria database"}, "ground_state": {"method": "r²SCAN", "program": "dft", "energy_above_hull_meV_per_atom": 32, "magnetic_order": "none"}, "notes_on_the_results": {"notes": ["The conductivity isn't settled, since the mesh of phonons is too coarse for it.", "The solution itself came to 4.46 W/(m K), as a mean over directions. That and the figures below may be far off, and count as no values. The force constants were fitted to the forces in 70 randomly displaced supercells, without the long-range forces of Born charges, which need a gap.", "By direction, the solution came to 4.80 W/(m K) along a, 5.64 along b and 2.95 along c.", "The heat capacity is 1.69 MJ/(m³ K). In displacements as large as classical thermal motion's, the cubic forces are 18% of the harmonic ones. The strongest bonds set that figure, which says little of a loosely held atom. Over all the modes, most of which carry little heat, the phonons' widths are on average 1.6% of their frequencies. Four-phonon collisions make 7% of the scattering of those that carry the heat.", "Half of the heat is carried by phonons below 45 cm⁻¹, and nine tenths below 143, in a spectrum that reaches 480 and whose widest gap runs from 350 to 394. Half is carried by free paths of over 66 nm, in modes that hold 0.45% of the heat capacity. Half is carried by phonons that are faster than 2.6 km/s, and half by those that live longer than 23 ps. These medians follow whichever modes still carry the heat, so more scattering can raise them.", "By frequency, in steps of 25 cm⁻¹ from zero, the shares of the heat are 23, 35, 12, 6, 7, 7, 3, 1 and 1%, with 4% above 225. By branch, counted from the lowest at each wavevector, the first 6 carry 28, 18, 7, 14, 3 and 1%, and the other 54 together 29%.", "These are the 8 modes with the largest shares of the heat on this mesh of 315 wavevectors, each with its number of equivalent wavevectors, its frequency, speed and lifetime, and their joint share: branch 1 at q = (1/9, 0, 0), ×2, 15 cm⁻¹, 2.5 km/s, 420 ps, 5.8%; branch 1 at q = (0, 0, 1/7), ×2, 20 cm⁻¹, 2.6 km/s, 250 ps, 5.3%; branch 3 at q = (1/9, 0, 0), ×2, 33 cm⁻¹, 5.5 km/s, 48 ps, 3.2%; branch 2 at q = (1/9, 0, 0), ×2, 18 cm⁻¹, 2.9 km/s, 160 ps, 3.1%; branch 4 at q = (0, 1/5, 0), ×2, 43 cm⁻¹, 6.1 km/s, 31 ps, 3.0%; branch 2 at q = (0, 1/5, 0), ×2, 20 cm⁻¹, 3.0 km/s, 120 ps, 2.8%; branch 4 at q = (1/9, 1/5, 0), ×4, 49 cm⁻¹, 5.2 km/s, 24 ps, 2.8%; branch 4 at q = (1/9, 0, 1/7), ×4, 45 cm⁻¹, 4.6 km/s, 29 ps, 2.8%. The modes nearest Γ also stand for the longer waves that the mesh misses, so their shares, and those of the lowest frequencies, depend on the mesh.", "It would be 8% higher without four-phonon scattering, 1% higher with one isotope of each element, and the same by relaxation times. Tunnelling between modes gives 3% of it, or 0.13 W/(m K), which is left out of the shares of the heat above. Our own correction for the longest sound waves, which phono3py's mesh samples poorly, gives 18% of the conductivity. In grains of 100 nm, whose walls scatter every phonon, it is 2.50 W/(m K), or 56% as much. That includes 0.13 W/(m K) of tunnelling, which was calculated again with the walls' scattering added to the modes' widths. Of the heat in those grains, tunnelling aside, half is carried below 74 cm⁻¹ and nine tenths below 195, and the lowest three branches carry 33%. With tunnelling, the conductivity within such a grain is 2.48 W/(m K) along a, 3.59 along b and 1.43 along c.", "By the fitted force constants, the lowest optical mode at Γ is 39 cm⁻¹, with 83% of its kinetic energy on Sn and 16% on P (14% on P2); and the lowest mode of the waves that double the cell, at q = (0, 1/2, 0), is 40 cm⁻¹, moving the atoms mostly along a, with 63% of its kinetic energy on Sn and 31% on P (24% on P2). Under 40 cm⁻¹ the fit can be off by tens of cm⁻¹, and can hide a weak instability. A mode can be low because its atoms are heavy, so these shares needn't show which atom is held most loosely.", "A separate calculation of its harmonic spectrum, by frozen waves, found no imaginary mode at its own wavevectors."]}, "run_times": {"this_property": ["Drawing of randomly displaced supercells: 2 s on 4 vCPUs (AMD EPYC).", "r²SCAN single point, 74 runs: from 13 s (60 atoms, 12 k-points) to 2.1 min (100 atoms, 48 k-points) on 16 vCPUs (AMD EPYC), summing to 41 min.", "phono3py and FourPhonon, phonon Boltzmann transport with three-phonon scattering and randomly sampled four-phonon processes, after a fit of force constants to given forces (20 atoms, 315 three-phonon q-points): 4.4 min on 16 vCPUs (AMD EPYC).", "Together these used 12 vCPU-hours."]}}